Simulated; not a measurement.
{"formula": "Ta2VTe6", "space_group": "C2/m", "property": "band gap", "method": {"name": "HSE06, without phonons or spin–orbit coupling", "program": "dft", "known_error": "In our tests HSE06 left no gap in two magnets that are measured to have one of about 1 eV or more."}, "notes": ["The calculation keeps the crystal's symmetry, so it could miss a gap that needs orbitals or charges to order, or atoms to pair.", "The remaining notes are on the crystal's structure and ground state.", "r²SCAN+rVV10 can give a metal moments that are too large, or that the real one lacks, and can choose the wrong order."], "caution": "The crystal's structure or ground state is in some doubt; see the notes after the results.", "structure": {"cell": {"a": 17.636, "b": 3.711, "c": 8.206, "beta": 110.09}, "sites": [["Ta", "4i", 0.3494, 0, 0.6914], ["V", "2a", 0, 0, 0], ["Te", "4i", 0.1653, 0, 0.0711], ["Te", "4i", 0.173, 0, 0.5776], ["Te", "4i", 0.4928, 0, 0.25]], "relaxed_in": "r²SCAN+rVV10", "starting_structure": "a calculated one from the Alexandria database"}, "values": {"band_gap_eV": 0.0}, "ground_state": {"method": "r²SCAN+rVV10", "program": "dft", "energy_above_hull_meV_per_atom": 32, "band_gap_eV": 0.0, "band_gap_with_spin_orbit_eV": 0.0, "magnetic_order": "antiferromagnetic"}, "notes_on_the_results": {"notes": ["The valence and conduction bands overlap, by at least 0.36 eV.", "The remaining notes are on the crystal's structure and ground state.", "In its magnetic order, a distortion shifts atoms by up to 0.01 Å, which is averaged out in the structure that is given."]}, "run_times": {"this_property": ["HSE06 single point with band energies, 2 runs (18 atoms, 36 k-points, bands at 13 k-points, spin-polarised): 1.8 to 3.5 min each on 32 vCPUs (AMD EPYC).", "PBEsol+U single point, 6 runs (18 atoms, 8 k-points, spin-polarised): 11 to 21 s each on 4 vCPUs (AMD EPYC), summing to 94 s.", "PBEsol+U search for the lowest filling of the orbitals (18 atoms, 8 k-points, spin-polarised, light settings): 6.8 min on 4 vCPUs (AMD EPYC).", "PBEsol+U single point (18 atoms, 8 k-points, spin-polarised): 39 s on 4 vCPUs (AMD EPYC).", "Together these used 3.4 vCPU-hours."]}}